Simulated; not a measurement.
{"formula": "SrLaON", "space_group": "P4/mmm", "property": "Bader charges", "method": {"name": "r²SCAN, with Bader's analysis of the density", "program": "our DFT code", "known_error": "In our tests on over 100 crystals, our DFT code's and VASP's mean charges of an element differed by 0.01 e in the median, and by about 0.3 e at most, in perchlorates, where our DFT code's match a calculation with all the electrons."}, "notes": ["A Bader charge is not an oxidation state: in a salt it's usually smaller, and in an alloy it also counts how the atoms share the space.", "Our own script averages the atoms' charges, and gives any maximum of the density on a bond between two like atoms of a non-metal or metalloid to those atoms."], "structure": {"cell": {"a": 3.692, "c": 5.273}, "sites": [["Sr", "1a", 0, 0, 0], ["La", "1d", 0.5, 0.5, 0.5], ["O", "1c", 0.5, 0.5, 0], ["N", "1b", 0, 0, 0.5]], "relaxed_in": "r²SCAN", "starting_structure": "a calculated one from the Open Quantum Materials Database"}, "values": {"mean_charges_e": {"Sr": 1.49, "La": 1.86, "O": -1.49, "N": -1.86}, "mean_basin_volumes_Å3": {"Sr": 16.9, "La": 20.2, "O": 16.6, "N": 18.1}}, "ground_state": {"method": "r²SCAN", "program": "our DFT code", "energy_above_hull_meV_per_atom": 41, "magnetic_order": "none"}, "notes_on_the_results": {"notes": ["The remaining notes are on the crystal's structure and ground state.", "At its size, the gap in r²SCAN is typically 20 to 40% too narrow, by our tests, and can be under half the real one."]}, "run_times": {"this_property": ["Our DFT code, r²SCAN single point with Bader charges (4 atoms, 490 k-points): 5 s on 4 vCPUs (AMD EPYC)."]}}